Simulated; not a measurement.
{"formula": "LaSiBO5", "space_group": "P3_1", "property": "Raman spectrum", "method": {"name": "harmonic modes at Γ, from force constants, Born charges and Raman tensors by perturbation theory in r²SCAN, with Placzek's formula for a powder's areas at 532 nm and 300 K, off resonance", "program": "The DFT code, with our own scripts for the modes, their symmetries and their areas", "known_error": "In our tests on 40 insulators, half of 110 measured Raman lines were met within 1.4%, and nine in ten within 7%; the line of largest area was the one that is measured strongest in 8 of 10 crystals (whose spectra we took from memory), and no efficiency was set against a measured one."}, "notes": ["Strongest means of largest area. Widths aren't calculated, and a narrow line may stand taller.", "Only a few kinds of bond are examined in naming a mode's motion, so it may also stretch others.", "Polar modes are given at their transverse frequencies, with only the Raman area that is scattered within about 15 cm⁻¹ of those. Their longitudinal and oblique waves scatter at other frequencies, and are left out of the lines, the total and the shares.", "The remaining notes are on the crystal's structure and ground state.", "The gap in r²SCAN is typically 20 to 30% too narrow, by our tests."], "caution": "Some of these results are doubtful; see the notes after them.", "values": {"lines_allowed_by_symmetry": 46, "strongest_line_cm-1": 399, "strongest_line_percent_of_area": 14, "strongest_line_efficiency_1e-9_per_cm_per_sr": 19, "total_efficiency_1e-9_per_cm_per_sr": 140, "lines": [{"frequency_cm-1": 77, "symmetry": "A", "area_percent_of_strongest": 9, "kinetic_energy_and_motion": "La 60%, O 37%"}, {"frequency_cm-1": 98, "symmetry": "E", "area_percent_of_strongest": 14, "kinetic_energy_and_motion": "La 69%, O 26%"}, {"frequency_cm-1": 112, "symmetry": "E", "area_percent_of_strongest": 34, "kinetic_energy_and_motion": "La 68%, O 28%"}, {"frequency_cm-1": 121, "symmetry": "A", "area_percent_of_strongest": "<1", "kinetic_energy_and_motion": "La 61%, O 32%"}, {"frequency_cm-1": 142, "symmetry": "A", "area_percent_of_strongest": 11, "kinetic_energy_and_motion": "O 56%, La 24%, Si 17%"}, {"frequency_cm-1": 145, "symmetry": "E", "area_percent_of_strongest": 8, "kinetic_energy_and_motion": "La 49%, O 45%"}, {"frequency_cm-1": 151, "symmetry": "A", "area_percent_of_strongest": 9, "kinetic_energy_and_motion": "O 66%, La 28%"}, {"frequency_cm-1": 177, "symmetry": "A", "area_percent_of_strongest": "<1", "kinetic_energy_and_motion": "O 51%, La 38%"}, {"frequency_cm-1": 178, "symmetry": "E", "area_percent_of_strongest": 2, "kinetic_energy_and_motion": "O 54%, La 37%"}, {"frequency_cm-1": 199, "symmetry": "A", "area_percent_of_strongest": "<1", "kinetic_energy_and_motion": "O 58%, La 29%"}, {"frequency_cm-1": 201, "symmetry": "E", "area_percent_of_strongest": "<1", "kinetic_energy_and_motion": "O 75%"}, {"frequency_cm-1": 248, "symmetry": "E", "area_percent_of_strongest": 14, "kinetic_energy_and_motion": "O 80%"}, {"frequency_cm-1": 249, "symmetry": "A", "area_percent_of_strongest": 4, "kinetic_energy_and_motion": "O 94%"}, {"frequency_cm-1": 277, "symmetry": "E", "area_percent_of_strongest": 1, "kinetic_energy_and_motion": "O 80%, Si 18%"}, {"frequency_cm-1": 300, "symmetry": "A", "area_percent_of_strongest": 42, "kinetic_energy_and_motion": "O 94%"}, {"frequency_cm-1": 310, "symmetry": "E", "area_percent_of_strongest": 81, "kinetic_energy_and_motion": "O 82%, Si 15%"}, {"frequency_cm-1": 337, "symmetry": "A", "area_percent_of_strongest": "<1", "kinetic_energy_and_motion": "O 86%"}, {"frequency_cm-1": 364, "symmetry": "A", "area_percent_of_strongest": 17, "kinetic_energy_and_motion": "O 87%"}, {"frequency_cm-1": 364, "symmetry": "E", "area_percent_of_strongest": 28, "kinetic_energy_and_motion": "O 90%"}, {"frequency_cm-1": 399, "symmetry": "A", "area_percent_of_strongest": 100, "kinetic_energy_and_motion": "O 86%"}, {"frequency_cm-1": 401, "symmetry": "E", "area_percent_of_strongest": 14, "kinetic_energy_and_motion": "O 80%, Si 16%"}, {"frequency_cm-1": 442, "symmetry": "E", "area_percent_of_strongest": 15, "kinetic_energy_and_motion": "O 70%, Si 24%"}, {"frequency_cm-1": 467, "symmetry": "A", "area_percent_of_strongest": 24, "kinetic_energy_and_motion": "O 56%, Si 44%"}, {"frequency_cm-1": 480, "symmetry": "E", "area_percent_of_strongest": 12, "kinetic_energy_and_motion": "O 84%"}, {"frequency_cm-1": 484, "symmetry": "A", "area_percent_of_strongest": 3, "kinetic_energy_and_motion": "O 69%, Si 25%"}, {"frequency_cm-1": 528, "symmetry": "E", "area_percent_of_strongest": 2, "kinetic_energy_and_motion": "O 87%"}, {"frequency_cm-1": 528, "symmetry": "A", "area_percent_of_strongest": 1, "kinetic_energy_and_motion": "O 73%, B 21%"}, {"frequency_cm-1": 559, "symmetry": "E", "area_percent_of_strongest": 14, "kinetic_energy_and_motion": "O 58%, Si 31%"}, {"frequency_cm-1": 606, "symmetry": "A", "area_percent_of_strongest": 3, "kinetic_energy_and_motion": "O 71%, B 17%"}, {"frequency_cm-1": 642, "symmetry": "E", "area_percent_of_strongest": 6, "kinetic_energy_and_motion": "O 91%"}, {"frequency_cm-1": 668, "symmetry": "A", "area_percent_of_strongest": 8, "kinetic_energy_and_motion": "O 93%"}, {"frequency_cm-1": 736, "symmetry": "E", "area_percent_of_strongest": 8, "kinetic_energy_and_motion": "O 58%, B 38%"}, {"frequency_cm-1": 820, "symmetry": "E", "area_percent_of_strongest": "<1", "kinetic_energy_and_motion": "O 57%, B 26%, Si 17%"}, {"frequency_cm-1": 826, "symmetry": "A", "area_percent_of_strongest": "<1", "kinetic_energy_and_motion": "O 63%, Si 33%"}, {"frequency_cm-1": 857, "symmetry": "A", "area_percent_of_strongest": 1, "kinetic_energy_and_motion": "B 76%, O 20%; stretches B–O"}, {"frequency_cm-1": 868, "symmetry": "E", "area_percent_of_strongest": "<1", "kinetic_energy_and_motion": "O 62%, B 20%, Si 18%"}, {"frequency_cm-1": 902, "symmetry": "A", "area_percent_of_strongest": 85, "kinetic_energy_and_motion": "O 76%, B 22%"}, {"frequency_cm-1": 919, "symmetry": "E", "area_percent_of_strongest": 10, "kinetic_energy_and_motion": "O 67%, B 17%, Si 16%; stretches B–O"}, {"frequency_cm-1": 954, "symmetry": "A", "area_percent_of_strongest": 13, "kinetic_energy_and_motion": "O 52%, Si 24%, B 24%"}, {"frequency_cm-1": 974, "symmetry": "E", "area_percent_of_strongest": 2, "kinetic_energy_and_motion": "O 60%, B 31%"}, {"frequency_cm-1": 982, "symmetry": "A", "area_percent_of_strongest": 1, "kinetic_energy_and_motion": "O 53%, B 42%; stretches B–O"}, {"frequency_cm-1": 1008, "symmetry": "A", "area_percent_of_strongest": 6, "kinetic_energy_and_motion": "O 54%, Si 45%"}, {"frequency_cm-1": 1018, "symmetry": "E", "area_percent_of_strongest": 82, "kinetic_energy_and_motion": "O 51%, Si 39%"}, {"frequency_cm-1": 1027, "symmetry": "A", "area_percent_of_strongest": 15, "kinetic_energy_and_motion": "B 54%, O 44%; stretches B–O"}, {"frequency_cm-1": 1028, "symmetry": "E", "area_percent_of_strongest": 22, "kinetic_energy_and_motion": "B 55%, O 35%; stretches B–O"}, {"frequency_cm-1": 1142, "symmetry": "E", "area_percent_of_strongest": 4, "kinetic_energy_and_motion": "B 48%, O 48%; stretches B–O"}], "optical_modes_by_where_symmetry_allows_them": {"Raman and infrared": "23A + 23E"}, "mean_electronic_permittivity": 3.27}, "structure": {"cell": {"a": 6.89, "c": 6.738}, "sites": [["La", "3a", -0.0008, 0.4093, 0], ["Si", "3a", -0.002, 0.4135, 0.5016], ["B", "3a", 0.1011, 0.1133, 0.3123], ["O", "3a", -0.0513, 0.9476, 0.4518], ["O", "3a", 0.1348, 0.6068, 0.6611], ["O", "3a", 0.1532, 0.3465, 0.361], ["O", "3a", 0.3324, 0.1414, 0.3137], ["O", "3a", 0.5458, 0.3987, 0.6716]], "relaxed_in": "r²SCAN", "starting_structure": "a measured one from the Crystallography Open Database"}, "ground_state": {"method": "r²SCAN", "program": "dft", "energy_above_hull_meV_per_atom": 0, "magnetic_order": "none"}, "notes_on_the_results": {"notes": ["The line at 902 cm⁻¹ is 85% as strong as the strongest, so a small error could make them change places.", "In the vibration at 399 cm⁻¹, with the largest move of an atom taken as 0.1 Å, the first-order changes of length include 0.00 to +0.03 Å for B–O (1.44 to 1.51 Å long, and changing most at 1.50) and −0.07 to +0.09 Å for La–O (2.41 to 2.77 Å long, and changing most at 2.72).", "For the three strongest lines, the sites with at least 15% of the kinetic energy are: O4 (26%), O3 (23%) and O5 (23%) in the A line at 399 cm⁻¹; O5 (25%), O2 (22%) and B (22%) in the A line at 902 cm⁻¹; Si (39%), O5 (23%) and O2 (20%) in the E line at 1018 cm⁻¹. An element's sites are numbered in the structure's order.", "A separate calculation of its harmonic spectrum, by frozen waves, found no imaginary mode at its own wavevectors.", "The remaining notes are on the crystal's structure and ground state.", "The crystal's relaxation moved far from the starting structure."]}, "run_times": {"this_property": ["r²SCAN DFPT Γ-point phonons, permittivity and Born charges with their ground state (24 atoms, 4×4×4 k-mesh, further k-points of its own for the field's response): 64 s on 16 vCPUs (AMD EPYC).", "r²SCAN DFPT Raman tensors and χ⁽²⁾ with their ground state (24 atoms, 3×3×3 k-mesh, further k-points of its own for the field's response): 59 s on 16 vCPUs (AMD EPYC).", "Together these used 33 vCPU-minutes."]}}